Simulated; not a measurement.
{"material": "amorphous Sb₂₅Ge₁₉In₁₁Se₄₅", "family": "selector and phase-change alloys", "design": {"base": "Se", "second": "Sb", "second_percent": 25, "third": "Ge", "third_percent": 19, "fourth": "In", "fourth_percent": 11}, "nominal_atomic_percent": {"Ge": 19.0, "In": 11.0, "Sb": 25.0, "Se": 45.0}, "method": "One cell of this glass, which learned potentials quenched from the melt and DFT then relaxed. One cell's values scatter about the glass's. The melts were cooled under a load, which was chosen to bring six trial glasses near their measured densities. So fast a quench leaves more disorder than a real glass has, and the composition may really crystallise or unmix. VASP then calculated the cells in r²SCAN+rVV10 at one k-point, without spin. A cell counts as relaxed if no force is over 0.15 eV/Å. A learned potential proposes how the ions follow a strain or a field, and directions in which it slides are pinned. That can leave one cell's modulus a fifth too high. The moduli are Voigt's averages, an upper bound. Neighbours are counted within 0.4 Å of the sum of their covalent radii but not across four-membered rings, and their means are over the atoms. The mean bond length averages each kind of bond's median. The formation energy is from the elements' crystals and molecules, whose runs had their own cutoff and k-meshes, with no correction. The electrons' responses are plain r²SCAN's. The spectrum is of independent electrons on a finer mesh, with the empty bands raised by HSE06's shift. Tauc's line is fitted where α is 100,000 to 400,000 per cm. The index is at 1550 nm, from that spectrum alone. The index leaves out the defects' absorption, below the Tauc gap or under 0.25 eV in r²SCAN. A nearly gapless cell's index can be a fifth from the others'.", "check_against_measurements": {"summary": "Against measurements on chalcogenide films and glasses, this method's mean error, and its root-mean-square error in a change, were: density 3% low and 4% (32 cases, and 1 with no value); Young's modulus 14% low and 20% (32 cases); index 7% high and 11% (18 cases); dielectric constant κ 4% high and 24% (8 cases, and 2 with no value); Tauc gap 22% low and 29% (27 cases). Over amorphous materials of all sorts, they were 1% high and 2% for 50 bond lengths, and 1% high and 13% for 53 coordination numbers. Between like materials the Tauc gap did no better than predicting no change. There were too few cases to judge dielectric constant κ. No formation energy or thermal conductivity was compared.", "properties": {"density": {"bar": "met", "least_change_taken_as_resolved": "10%"}, "Young's modulus": {"bar": "missed, with an error in a change of 20%, against a bar of 13% and 44% for predicting no change", "least_change_taken_as_resolved": "22%"}, "refractive index": {"bar": "missed, with an error in a change of 11%, against a bar of 3.5% and 22% for predicting no change", "least_change_taken_as_resolved": "13%"}, "mean bond length": {"bar": "missed, with an error in a change of 2.7% among films, against a bar of 2% and 22% for predicting no change", "least_change_taken_as_resolved": "4%"}, "mean coordination number": {"bar": "missed, with an error in a change of 13% (15% among films), against a bar of 10% and 69% for predicting no change", "least_change_taken_as_resolved": "17%"}}, "failed": {"Tauc gap, between like materials": "an error in a change of 29%, against a bar of 9% and 24% for predicting no change"}}, "atoms_in_the_cell": {"Ge": 19, "In": 11, "Sb": 25, "Se": 45}, "density_g_per_cm3": 5.385, "youngs_modulus_gpa": 30.984, "mean_coordination": 3.16, "mean_bond_length_angstrom": 2.649, "formation_energy_ev_per_atom": -0.198, "refractive_index": 3.918, "tauc_gap_ev": 0.799, "bulk_modulus_gpa": 23.965, "shear_modulus_gpa": 12.061, "electronic_dielectric_constant": 13.52, "hse06_gap_between_levels_at_gamma_ev": 0.961, "failures": [], "structure_from_the_learned_potential": {"cubic_cell_side_angstrom": 14.13, "positions_angstrom": {"Ge": [[2.636, 1.477, 6.332], [9.782, 10.718, 9.389], [4.476, 1.237, 3.157], [6.467, 6.324, 13.225], [3.467, 5.573, 10.603], [13.875, 2.054, 11.655], [1.459, 0.876, 10.125], [7.46, 6.128, 2.592], [13.304, 11.593, 4.035], [14.088, 3.14, 5.273], [1.3, 11.816, 10.942], [4.287, 10.817, 8.385], [7.065, 5.875, 6.657], [10.603, 0.257, 1.865], [4.007, 3.613, 12.07], [3.627, 5.236, 8.067], [5.609, 1.949, 10.848], [0.584, 0.225, 3.339], [8.795, 4.2, 9.31]], "In": [[10.087, 5.565, 13.978], [5.211, 8.899, 5.605], [12.352, 13.421, 8.848], [1.309, 11.277, 0.478], [12.338, 5.369, 11.03], [2.689, 0.66, 13.809], [2.731, 8.554, 12.696], [8.362, 2.021, 4.154], [6.627, 2.544, 0.61], [9.614, 2.208, 7.602], [5.653, 3.527, 6.97]], "Sb": [[12.651, 4.612, 6.929], [2.543, 3.807, 4.975], [6.43, 12.768, 11.215], [8.629, 13.121, 9.44], [12.721, 3.191, 2.98], [9.523, 9.491, 6.965], [13.874, 7.909, 1.058], [0.364, 8.158, 9.279], [1.038, 6.096, 7.347], [6.656, 10.128, 12.303], [9.562, 11.482, 4.802], [8.98, 8.875, 11.138], [12.006, 12.049, 12.791], [4.934, 13.31, 8.78], [12.208, 8.786, 6.091], [8.255, 11.504, 0.198], [7.135, 12.46, 7.087], [10.082, 0.001, 12.236], [11.199, 1.969, 14.087], [3.764, 8.852, 2.105], [10.383, 9.793, 13.499], [11.602, 5.535, 4.374], [7.924, 10.035, 2.801], [1.289, 7.851, 5.075], [4.205, 13.642, 5.225]], "Se": [[9.439, 3.986, 5.481], [6.398, 4.096, 9.681], [2.823, 2.216, 8.631], [12.022, 7.49, 9.598], [6.06, 7.821, 1.169], [11.5, 12.254, 1.503], [3.089, 10.309, 6.437], [3.075, 13.666, 11.41], [9.926, 4.402, 11.465], [12.077, 11.119, 10.029], [11.461, 9.807, 3.747], [11.362, 1.182, 3.935], [0.772, 9.967, 2.709], [0.887, 13.096, 8.733], [5.153, 7.123, 7.772], [0.313, 0.838, 5.996], [5.997, 3.131, 3.225], [7.553, 7.461, 4.789], [2.895, 10.048, 10.201], [1.935, 3.036, 13.13], [0.14, 9.559, 12.978], [11.575, 1.229, 10.444], [10.87, 0.014, 6.888], [8.904, 6.332, 8.201], [4.925, 7.356, 11.505], [7.476, 2.061, 12.385], [3.694, 7.067, 4.236], [6.56, 9.932, 7.934], [2.206, 6.956, 0.716], [13.959, 3.75, 9.905], [7.229, 1.292, 6.543], [2.332, 12.671, 3.751], [0.074, 6.179, 3.449], [12.676, 5.566, 13.62], [1.347, 6.642, 11.243], [5.604, 10.785, 3.653], [8.247, 0.12, 2.381], [4.902, 4.601, 14.114], [13.557, 10.941, 6.464], [9.405, 7.305, 1.582], [2.327, 2.312, 2.79], [3.767, 10.706, 13.952], [0.521, 13.712, 0.511], [9.308, 3.392, 1.146], [4.952, 0.289, 0.968]]}}, "structure_relaxed_by_dft": {"cubic_cell_side_angstrom": 14.177, "positions_angstrom": {"Ge": [[2.614, 1.638, 6.405], [9.879, 10.771, 9.398], [4.51, 1.29, 3.174], [6.432, 6.415, 13.241], [3.38, 5.693, 10.524], [14.022, 2.102, 11.678], [1.546, 0.92, 10.156], [7.876, 5.823, 2.978], [13.179, 11.363, 4.216], [14.134, 3.316, 5.286], [1.306, 11.903, 10.987], [4.263, 10.924, 8.351], [7.027, 5.769, 6.629], [10.606, 0.124, 2.043], [3.975, 3.729, 12.012], [3.556, 5.271, 7.977], [5.559, 1.956, 10.898], [0.59, 0.378, 3.458], [8.797, 4.047, 9.293]], "In": [[10.231, 5.445, 14.093], [5.302, 8.891, 5.594], [12.5, 13.466, 9.01], [1.321, 11.426, 0.477], [12.309, 5.338, 10.984], [2.636, 0.729, 13.867], [2.73, 8.662, 12.685], [8.619, 2.07, 4.168], [6.485, 2.658, 0.575], [9.671, 1.507, 8.425], [5.614, 3.197, 6.726]], "Sb": [[12.694, 4.804, 6.929], [2.56, 3.94, 5.028], [6.318, 12.88, 11.22], [8.542, 13.108, 9.466], [12.783, 3.298, 2.948], [9.4, 9.651, 6.942], [14.03, 7.976, 1.11], [0.272, 8.329, 9.333], [1.005, 6.321, 7.37], [6.679, 10.22, 12.305], [9.809, 11.396, 4.544], [9.002, 8.966, 11.145], [12.013, 12.105, 12.867], [4.951, 13.451, 8.679], [11.935, 8.497, 6.275], [8.305, 11.545, 0.152], [7.15, 12.506, 7.04], [9.884, 14.043, 12.369], [11.154, 1.72, 0.007], [3.928, 8.968, 2.029], [10.437, 9.791, 13.53], [11.719, 5.69, 4.266], [7.955, 9.957, 2.68], [1.502, 8.042, 5.06], [4.144, 13.821, 5.314]], "Se": [[9.266, 4.534, 4.782], [6.362, 3.919, 9.471], [2.943, 2.276, 8.718], [11.991, 7.518, 9.533], [6.125, 7.886, 1.115], [11.504, 12.161, 1.739], [3.135, 10.346, 6.36], [3.093, 13.732, 11.512], [9.876, 4.468, 11.462], [12.13, 11.189, 10.252], [11.518, 9.481, 3.776], [11.395, 1.35, 4.024], [0.737, 10.065, 2.662], [0.96, 13.183, 8.741], [5.151, 7.134, 7.765], [0.263, 1.031, 6.096], [6.064, 3.151, 3.219], [7.655, 7.506, 4.925], [2.889, 10.162, 10.183], [1.881, 3.103, 13.095], [0.155, 9.687, 13.033], [11.494, 1.181, 10.616], [11.073, 13.944, 6.989], [8.92, 6.16, 8.17], [4.87, 7.431, 11.47], [7.43, 2.269, 12.408], [3.811, 7.114, 4.152], [6.488, 9.996, 8.056], [2.294, 7.074, 0.657], [13.948, 3.71, 9.839], [7.673, 1.323, 6.534], [2.263, 12.806, 3.898], [0.225, 6.298, 3.468], [12.768, 5.495, 13.574], [1.28, 6.74, 11.255], [5.719, 10.82, 3.667], [8.298, 14.161, 2.623], [4.794, 4.713, 14.107], [13.648, 10.378, 6.644], [9.62, 7.149, 1.742], [2.329, 2.374, 2.866], [3.773, 10.851, 13.934], [0.477, 13.861, 0.606], [9.325, 3.249, 1.074], [4.921, 0.321, 0.962]]}}, "run_times": ["melt and quench on a learned NEP in LAMMPS, and an anneal on PET-MAD-S 1.6, 6 runs (100 atoms): 1,793 to 2,315 s each on 4 vCPUs (AMD EPYC).", "r²SCAN+rVV10 relaxation in VASP, 6 runs (100 atoms): 319 to 1,311 s each on 16 vCPUs (AMD EPYC, Intel Xeon).", "r²SCAN response to a field in VASP, 2 runs (100 atoms): 1,519 to 3,814 s each on 16 vCPUs (AMD EPYC).", "r²SCAN+rVV10 force constants in VASP, 2 runs (100 atoms): 511 to 663 s each on 16 vCPUs (AMD EPYC, Intel Xeon).", "r²SCAN+rVV10 elastic constants in VASP, 6 runs (100 atoms): 801 to 5,707 s each on 16 vCPUs (AMD EPYC).", "HSE06 levels in VASP, 4 runs (100 atoms): 249 to 293 s each on 16 vCPUs (AMD EPYC).", "r²SCAN optical spectrum in VASP, 4 runs (100 atoms): 398 to 819 s each on 16 vCPUs (AMD EPYC, Intel Xeon).", "r²SCAN response to a field in VASP, with no result, 2 runs: 172 to 8,274 s each on 16 vCPUs (AMD EPYC)."]}